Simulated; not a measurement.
{"formula": "CaNiSn4", "space_group": "Cmcm", "property": "plasma frequency and Fermi velocity", "method": {"name": "r²SCAN", "program": "The DFT code and BoltzTraP2 26.3.1", "known_error": "In our tests on 28 metals, its plasma frequencies missed the measured ones by 13% in the median and were mostly too high, most of all in the magnets Fe and FeSn, at 1.7 and 2.6 times the measured."}, "notes": ["BoltzTraP2 interpolated the bands from 2189 irreducible k-points. The sums over the Fermi surface are at 300 K, without spin–orbit coupling. The plasma frequency is Drude's, unscreened. All electrons are taken to have one mean free path λ, which isn't calculated. Correlations that make electrons heavier are left out.", "The remaining notes are on the crystal's structure and ground state.", "r²SCAN puts grey tin, the reference for Sn, about 0.1 eV per atom too far below white tin, the metal (against the real difference in Mehl et al., arXiv:2010.07168). So a metal's formation energy can be about 0.1 eV too high for each Sn atom, as our fit to measured intermetallics also finds, with a wide scatter. That changes its energy above the hull only where elemental Sn is a competing phase."], "caution": "The crystal's structure or ground state is in some doubt; see the notes after the results.", "structure": {"cell": {"a": 4.224, "b": 21.64, "c": 6.29}, "sites": [["Ca", "4c", 0, 0.3999, 0.25], ["Ni", "4c", 0, 0.6952, 0.25], ["Sn", "4a", 0, 0, 0], ["Sn", "4c", 0, 0.5765, 0.25], ["Sn", "8f", 0, 0.1983, -0.0026]], "relaxed_in": "r²SCAN", "starting_structure": "a calculated one from the Alexandria database"}, "values": {"plasma_frequency_eV": 4.59, "rms_fermi_velocity_1e5_m_per_s": 6.79, "resistivity_times_mean_free_path_1e-16_ohm_m2": 17.0, "lowest_plasma_frequency_eV": 2.69, "highest_plasma_frequency_eV": 5.59, "resistivity_times_mean_free_path_along_best_axis_1e-16_ohm_m2": 11.5, "resistivity_times_mean_free_path_along_worst_axis_1e-16_ohm_m2": 43.7}, "ground_state": {"method": "r²SCAN", "program": "dft", "energy_above_hull_meV_per_atom": 62, "magnetic_order": "none"}, "notes_on_the_results": {"notes": ["The plasma frequency is 5.59 eV along a, 4.97 along c and 2.69 along b, with a root mean square of 4.59. On their own k-mesh, these sums have 0.42 states per eV and atom at the Fermi level.", "The resistivity times λ is 11.5 × 10⁻¹⁶ Ω m² along a, 14.9 along c and 43.7 along b, with a harmonic mean of 17.0.", "The remaining notes are on the crystal's structure and ground state.", "The crystal's relaxation moved far from the starting structure."]}, "run_times": {"this_property": ["r²SCAN single point with band energies, 10 runs (12 atoms, 160 k-points): from 9 s (bands at 62 k-points) to 65 s (bands at 1,094 k-points) on 16 vCPUs, summing to 4.9 min.", "BoltzTraP2, band interpolation and Boltzmann transport, 5 runs (12 atoms, 7 bands): from 5 s (62 irreducible k-points) to 36 s (2,189 irreducible k-points) on 4 vCPUs (AMD EPYC), summing to 69 s.", "Together these used 83 vCPU-minutes."]}}